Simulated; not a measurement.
{"formula": "PuTiO3Cl", "space_group": "C2/m", "property": "refractive index and optical absorption", "method": {"name": "r²SCAN by independent particles, moved to HSE06's gap, without excitons, local fields, phonons or spin–orbit coupling", "program": "dft", "known_error": "We have no test on magnets, and in our tests on 54 other crystals with direct gaps over 1.2 eV, it missed the refractive index measured below the gap by 3% on average."}, "notes": ["Spin–orbit coupling, which is left out, splits a partly filled f shell, and may change the gap and this spectrum markedly.", "The onsets share the error of HSE06's gap. We have no test on such magnets, and in our tests on four magnetic dioxides of actinides HSE06 missed the measured gap by 0.3 eV on average.", "Coordinates of k are in the reciprocal axes of the conventional cell.", "The remaining notes are on the crystal's structure and ground state.", "A partly filled 5f shell has several states in r²SCAN, and a calculation can end in one that is up to 0.1 eV per atom above the lowest, with another gap and another ranking of the magnetic orders.", "r²SCAN puts the filled 5f levels of plutonium too high and the empty ones too low, so the real gap may be much wider than r²SCAN's, as it was by 1.5 to 2 eV in our tests of three dioxides.", "With spin–orbit coupling a gap in r²SCAN is usually too narrow, so it needn't be nearer the real one than the gap without.", "r²SCAN can choose the wrong magnetic order, or give one to a crystal that really has none."], "caution": "Some of these results are doubtful; see the notes after them.", "values": {"refractive_index_at_long_wavelengths": 2.14, "electronic_permittivity": 4.59, "refractive_index_at_589_nm": 2.28, "refractive_index_at_589_nm_by_polarisation": {"at 50° from a": 2.19, "at 33° from c": 2.31, "along b": 2.33}, "birefringence_at_long_wavelengths": 0.078, "birefringence_at_589_nm": 0.144, "abbe_number": null, "onset_of_direct_absorption_at_1_per_μm_eV": 2.57, "onset_above_band_gap_eV": 0.06, "onset_of_direct_absorption_at_10_per_μm_eV": 2.66, "direct_absorption_at_589_nm_per_μm": 0, "efficiency_of_an_ideal_solar_cell_0.5_μm_thick_by_direct_absorption_percent": 11.0}, "structure": {"cell": {"a": 9.737, "b": 3.969, "c": 10.268, "beta": 107.2}, "sites": [["Pu", "4i", 0.2163, 0, 0.2057], ["Ti", "4i", 0.3787, 0, 0.5633], ["O", "4i", 0.1672, 0, 0.4391], ["O", "4i", 0.3518, 0, 0.7355], ["O", "4i", 0.4222, 0, 0.3801], ["Cl", "4i", 0.1119, 0, 0.9001]], "relaxed_in": "r²SCAN", "starting_structure": "a guess, made by putting other elements into another crystal's structure, and relaxing or resizing it with learned potentials"}, "ground_state": {"method": "r²SCAN", "program": "dft", "energy_above_hull_meV_per_atom": 0, "magnetic_order": "ferromagnetic", "kind_of_order_is_decided_in_this_method": false}, "notes_on_the_results": {"notes": ["Every transition is moved up by 1.79 eV, which makes the least direct gap 2.54 eV, as in HSE06. The band gap in HSE06 is 2.51 eV, and without phonons nothing is absorbed between the two.", "The transition across r²SCAN's least direct gap, at the zone-boundary point k = (1, 0, −0.5), is forbidden or nearly so: its Kane energy 2|p|²/m is under 0.01 eV. No transition at that point up to 3.0 eV higher has a mean Kane energy of 1 eV.", "Some polarisation reaches 1 per μm at 2.56 eV, and at 2.66 eV all of them do, a spread of 0.10 eV. The first polarisation lies along b and the last at 47° from c, 90° apart.", "Up to 10 eV, the mean ε₂, smoothed by 0.1 eV, has peaks of 1.9 at 2.8 eV, 1.9 at 3.7 eV and 4.9 at 6.8 eV.", "The mean index rises by 0.3026 from 656 to 486 nm, for an Abbe number of 4.2, which doesn't count, since the crystal absorbs at or near those wavelengths.", "Sunlight (AM1.5G) offers 6.0 mA/cm² above the band gap of 2.51 eV, of which a film 500 nm thick on a mirror, with no reflection at its front, absorbs 5.4. With only the radiative loss of a perfect absorber with that gap, a film's efficiency would be 11.0%. That is as uncertain as the absorption near the edge.", "The shift exceeds the gap that it corrects, so the strength of the absorption near the edge is uncertain. Where that absorption is strong, the index is uncertain too, even at long wavelengths. In a magnet one shift for all transitions is crude, and those within an ion's own shell, which colour many such crystals, are missing. With Pu, spin–orbit coupling could lower the edge by anything from almost nothing to about 1.2 eV, and no value from this spectrum is corrected for that. If p, d or f levels of Pu form a band edge, spin–orbit coupling mixes them, which can brighten a weak or forbidden transition, though not one that parity forbids, and can shrink the spread between polarisations. r²SCAN misplaces the f levels of Pu, so the transitions from or to them are unreliable.", "The remaining notes are on the crystal's structure and ground state.", "The ground state's moments on plutonium are the spins alone, without the orbital moments that spin–orbit coupling brings. The real moments on plutonium, and their order, may be quite different, or they may vanish.", "The magnetic order is undecided, since the lowest states are too close to rank with confidence."]}, "run_times": {"this_property": ["HSE06 single point with band energies, 2 runs (12 atoms, 54 k-points, bands at 4 k-points, spin-polarised): 5.4 min each on 16 vCPUs (Intel Xeon).", "PBEsol+U single point, 2 runs (12 atoms, 15 k-points, spin-polarised): 11 to 78 s each on 4 vCPUs (Intel Xeon).", "PBEsol+U search for the lowest filling of the orbitals (12 atoms, 15 k-points, spin-polarised, light settings): 98 s on 4 vCPUs (Intel Xeon).", "r²SCAN single point with independent-particle optics, 2 runs (12 atoms, 200 k-points, spin-polarised): 77 s (1 k-point for the optics, 51 empty bands) and 7.1 min (74 empty bands, k·p interpolation between the k-points) on 16 vCPUs (Intel Xeon).", "Together these used 5.3 vCPU-hours."]}}